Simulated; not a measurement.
{"material": "amorphous SiO₂/largely crystalline HfO₂ with an oxide layer of 50% Sm and 50% Sr", "family": "dipole layers between amorphous silica and largely crystalline hafnia", "design": {"dopant": "Sm", "codopant": "Sr", "share": 50}, "added_cations_1e14_per_cm2": {"Sm": 3.63, "Sr": 3.63}, "method": "Learned potentials made this structure. NEP89 quenched the two films, and PET-MAD relaxed them, and then, with every mass set to 25 u, melted the middle of the stack at 5000 K, held it at 3200 K for 4.5 ps, cooled it to 1400 K in 9 ps and then to 100 K, and relaxed it. r²SCAN in our DFT code at 500 eV (PAW, Γ point, dipole correction) then relaxed it for up to 12 steps, towards 0.12 eV/Å. Atoms tagged 0 stayed where the potentials put them, and those tagged 2 moved as one body. The undoped stacks' and crystalline oxides' values were calculated beforehand in our DFT code, with the same PAW files. A threshold shift is the vacuum step of a blank, which is the same stack with a layer of HfO₂, less this stack's. The learned potential is poor for open 4f shells, so it melted Y in place of Sm, and only the DFT relaxation tells the two apart. There Sm is trivalent, with its 4f electrons held in the core, so their levels are left out of the gap.", "check_against_measurements": "This method missed its check: for six elements, differences between mean shifts were 0.32 V off, where 0.25 was allowed and predicting no change gives 0.44. That supports a large change's direction, and not its size. The other quantities are unchecked. No measured shift was compared for Sm. Measured with Sr alone, in other stacks: the most negative of five caps of unknown dose (Kirsch et al., Applied Physics Letters, 2008), whose shifts were 0.25 to 0.6 V in size (Sivasubramani et al., VLSI Symposium 2007).", "limits": "There is no silicon channel, gate metal or fixed charge, and the layer was put at the interface by hand. The potentials have no explicit long-range electrostatics. PET-MAD's energies favour large dipoles more than r²SCAN's do, so it probably exaggerates differences between layers. The slab's free faces can set its gap. The melt's height is fixed by an assumed volume for each oxide, which the added thickness mostly repeats.", "note": "This is one small glass. Its step scatters from glass to glass by 0.6 to 1.2 V, depending on the layer, so only the mean of many is a prediction. A state's shares are as our DFT code divides it among the atoms, and another division would give other shares.", "caution": "Some of these results are doubtful; see the notes after them.", "zero_of_the_shifts": "The blank only adds HfO₂ to HfO₂, which should shift nothing, yet its vacuum step lies 0.26 ± 0.05 V from that of the stack with no layer, for an unknown cause. So the zero of these shifts is unsure by about that much, and those from the blank were mostly more negative than the measured ones.", "threshold_shift_of_all_cells_V": {"mean": -0.923, "standard_error": 0.067, "cells": 128, "mean_from_the_stack_with_no_layer": -0.659}, "r2SCAN": {"vacuum_step_hafnia_less_silica_eV": -0.399, "slab_gap_eV": 4.256, "highest_filled_state_shares": {"O": 0.93, "Si": 0.0, "Hf": 0.01, "Sm": 0.03, "Sr": 0.03}, "lowest_empty_state_shares": {"O": 0.67, "Si": 0.13, "Hf": 0.07, "Sm": 0.05, "Sr": 0.07}, "threshold_shift_V": -1.029, "largest_force_left_eV_per_angstrom": 0.072, "dopants": {"Sm": {"effective_coordination_number": 5.11, "oxygen_bond_angstrom": 2.308, "share_of_its_oxygens_on_Si": 0.65, "share_of_its_oxygens_on_Hf": 0.55}, "Sr": {"effective_coordination_number": 5.63, "oxygen_bond_angstrom": 2.559, "share_of_its_oxygens_on_Si": 0.29, "share_of_its_oxygens_on_Hf": 0.71}}, "Si_O_Si_bridges": 41, "oxygens_on_one_Si": 14, "O_O_bonds": 0}, "structure_from_the_learned_potentials": {"cell_angstrom": [10.5, 10.5, 29.0], "elements": "O Si Si Si O O O Si O O O Si Si O Si O Si Si Si O Si O O Si O O O Si Si O O O O O Si O O Si O O Si O O O O Si O O Si O O O O Si O Si O O O Si Si O O Si O O O O O O O O O O O O O O O Hf O O O Hf O O O Hf O O Hf O Hf O O O O Hf O O O Hf O O Hf O O Hf Hf Hf O O O Hf O Hf O O O O O Hf Hf Hf Hf O O O Hf Hf O O Hf O O O Hf Hf Hf O Hf O O O O Sm Sm O O O Sr Sr Sm O Sm Sr O O Sr O O O", "tags": "001111000001101110010001101001100011101001111100110101001111100011011110122121111112121212212111211222211221211221212212121221111222122211212221111111111111111111", "positions_angstrom": [[3.377, 3.662, 5.731], [4.443, 4.417, 6.715], [6.914, 6.311, 8.912], [5.754, 1.142, 14.18], [6.888, 7.388, 12.48], [9.462, 7.523, 11.774], [4.053, 10.207, 8.18], [3.452, 9.07, 7.177], [10.32, 10.194, 5.545], [0.429, 7.787, 6.828], [9.6, 4.135, 7.043], [1.271, 9.303, 13.213], [4.902, 10.307, 9.6], [0.727, 4.237, 5.087], [2.798, 5.902, 11.845], [4.041, 0.884, 10.469], [0.408, 7.716, 11.07], [1.226, 7.245, 8.176], [0.24, 4.218, 8.161], [9.187, 4.206, 14.02], [5.361, 7.169, 6.659], [0.87, 9.965, 8.0], [9.397, 2.346, 5.054], [10.156, 0.473, 17.172], [0.578, 1.353, 9.898], [4.699, 8.564, 6.273], [8.624, 1.695, 10.846], [9.644, 3.925, 5.456], [10.428, 0.563, 8.675], [2.909, 9.34, 13.483], [9.047, 10.33, 9.135], [4.219, 6.012, 6.592], [7.773, 5.666, 7.687], [6.551, 6.678, 5.667], [4.26, 1.992, 11.591], [4.579, 3.375, 10.854], [10.114, 3.73, 9.594], [0.819, 9.331, 6.5], [5.805, 10.034, 14.086], [2.749, 7.837, 8.015], [1.814, 3.294, 5.934], [7.783, 7.157, 9.95], [5.437, 1.689, 12.653], [0.7, 0.184, 13.749], [3.67, 6.821, 12.836], [1.694, 3.069, 12.821], [6.019, 4.172, 6.322], [0.948, 5.666, 8.273], [7.922, 0.278, 10.198], [6.45, 0.467, 9.523], [9.992, 1.498, 7.421], [1.161, 0.646, 16.555], [1.41, 1.772, 5.524], [4.539, 4.537, 9.731], [2.364, 9.515, 6.049], [7.235, 5.285, 6.177], [0.991, 9.109, 11.64], [9.176, 10.372, 16.04], [0.45, 7.814, 9.481], [10.094, 2.442, 10.591], [7.935, 7.91, 11.38], [4.112, 3.984, 8.24], [5.928, 7.349, 8.187], [10.37, 1.303, 5.84], [6.034, 5.171, 9.668], [0.302, 2.813, 11.991], [1.483, 3.366, 7.532], [7.812, 9.567, 11.294], [4.963, 8.978, 10.48], [1.321, 2.937, 14.376], [3.498, 5.605, 10.397], [8.346, 4.826, 5.061], [3.29, 9.654, 15.976], [3.376, 5.406, 22.129], [10.375, 0.155, 22.126], [8.444, 9.293, 19.813], [6.875, 7.933, 21.938], [9.718, 4.387, 19.236], [1.583, 7.98, 16.686], [3.283, 7.42, 19.768], [6.038, 9.278, 19.147], [1.573, 1.403, 20.294], [2.869, 1.987, 12.487], [10.376, 3.932, 23.514], [1.73, 8.868, 19.713], [8.624, 2.638, 23.886], [9.81, 1.794, 17.967], [1.626, 1.269, 22.408], [3.07, 5.9, 18.327], [5.125, 7.891, 23.894], [3.376, 3.931, 23.511], [3.339, 0.841, 18.198], [5.127, 1.268, 22.408], [1.32, 6.495, 11.559], [3.813, 8.513, 18.284], [4.678, 3.442, 18.119], [3.374, 2.68, 21.925], [8.74, 5.396, 17.501], [5.254, 1.494, 20.264], [1.63, 5.078, 23.945], [3.376, 0.153, 22.122], [8.626, 6.524, 22.425], [1.625, 2.638, 23.879], [4.613, 1.607, 15.28], [1.095, 5.32, 18.597], [8.626, 10.335, 23.942], [10.376, 5.408, 22.133], [6.981, 7.671, 19.804], [10.375, 9.188, 23.521], [2.23, 9.687, 17.864], [1.454, 6.464, 20.291], [5.126, 2.637, 23.88], [10.368, 2.683, 21.927], [6.012, 2.736, 16.655], [5.126, 5.077, 23.944], [10.197, 8.26, 19.822], [10.367, 7.935, 21.939], [8.623, 7.892, 23.9], [0.827, 8.003, 14.17], [6.874, 2.681, 21.926], [2.59, 5.736, 15.442], [8.625, 1.271, 22.411], [6.961, 0.457, 19.586], [5.128, 6.52, 22.422], [6.877, 3.93, 23.514], [8.842, 6.469, 15.745], [1.768, 3.532, 19.088], [7.138, 6.381, 18.275], [2.836, 7.842, 15.139], [3.376, 9.186, 23.517], [6.878, 5.406, 22.13], [1.627, 10.333, 23.939], [10.391, 2.529, 19.735], [5.125, 10.333, 23.94], [1.623, 7.892, 23.892], [8.628, 5.079, 23.946], [4.147, 5.498, 16.589], [3.382, 2.227, 19.486], [6.876, 9.186, 23.52], [8.578, 1.587, 20.295], [1.626, 6.521, 22.422], [6.877, 0.153, 22.126], [3.374, 7.931, 21.937], [8.715, 6.778, 20.412], [6.622, 1.115, 17.778], [2.518, 0.918, 14.913], [0.372, 5.129, 14.76], [2.333, 4.522, 12.593], [5.178, 6.667, 20.313], [7.007, 1.93, 14.833], [5.543, 9.48, 16.748], [7.198, 5.422, 14.128], [4.996, 8.606, 12.544], [7.554, 3.805, 17.325], [10.014, 8.255, 16.219], [9.34, 1.811, 14.178], [10.079, 6.99, 18.223], [4.7, 7.24, 15.82], [6.676, 4.056, 19.815], [0.207, 4.825, 16.843], [5.44, 4.404, 15.578], [10.487, 9.654, 18.119]]}, "structure_after_r2SCAN": {"cell_angstrom": [10.5, 10.5, 29.0], "elements": "O Si Si Si O O O Si O O O Si Si O Si O Si Si Si O Si O O Si O O O Si Si O O O O O Si O O Si O O Si O O O O Si O O Si O O O O Si O Si O O O Si Si O O Si O O O O O O O O O O O O O O O Hf O O O Hf O O O Hf O O Hf O Hf O O O O Hf O O O Hf O O Hf O O Hf Hf Hf O O O Hf O Hf O O O O O Hf Hf Hf Hf O O O Hf Hf O O Hf O O O Hf Hf Hf O Hf O O O O Sm Sm O O O Sr Sr Sm O Sm Sr O O Sr O O O", "tags": "001111000001101110010001101001100011101001111100110101001111100011011110122121111112121212212111211222211221211221212212121221111222122211212221111111111111111111", "positions_angstrom": [[3.377, 3.662, 5.731], [4.443, 4.417, 6.715], [6.926, 6.322, 8.913], [5.85, 1.29, 14.231], [6.972, 7.406, 12.488], [9.519, 7.602, 11.745], [4.053, 10.207, 8.18], [3.452, 9.07, 7.177], [10.32, 10.194, 5.545], [0.429, 7.787, 6.828], [9.6, 4.135, 7.043], [1.304, 9.391, 13.193], [4.91, 10.314, 9.595], [0.727, 4.237, 5.087], [2.863, 5.986, 11.805], [4.051, 0.866, 10.502], [0.464, 7.8, 11.051], [1.226, 7.245, 8.176], [0.24, 4.218, 8.161], [9.216, 4.337, 13.911], [5.361, 7.169, 6.659], [0.87, 9.965, 8.0], [9.397, 2.346, 5.054], [10.145, 0.703, 17.215], [0.571, 1.365, 9.892], [4.699, 8.564, 6.273], [8.618, 1.71, 10.826], [9.644, 3.925, 5.456], [10.428, 0.563, 8.675], [2.933, 9.466, 13.495], [9.045, 10.336, 9.131], [4.219, 6.012, 6.592], [7.773, 5.666, 7.687], [6.551, 6.678, 5.667], [4.249, 2.011, 11.592], [4.609, 3.368, 10.825], [10.097, 3.736, 9.576], [0.819, 9.331, 6.5], [5.982, 10.185, 14.193], [2.749, 7.837, 8.015], [1.814, 3.294, 5.934], [7.81, 7.161, 9.943], [5.388, 1.7, 12.688], [0.663, 0.234, 13.743], [3.741, 6.894, 12.782], [1.685, 3.185, 12.782], [6.019, 4.172, 6.322], [0.948, 5.666, 8.273], [7.915, 0.301, 10.183], [6.446, 0.5, 9.504], [9.992, 1.498, 7.421], [1.13, 0.803, 16.535], [1.41, 1.772, 5.524], [4.564, 4.543, 9.72], [2.364, 9.515, 6.049], [7.235, 5.285, 6.177], [1.05, 9.194, 11.608], [9.109, 10.653, 16.107], [0.448, 7.843, 9.46], [10.086, 2.458, 10.582], [7.98, 7.932, 11.365], [4.112, 3.984, 8.24], [5.928, 7.349, 8.187], [10.37, 1.303, 5.84], [6.062, 5.163, 9.655], [0.305, 2.878, 11.956], [1.483, 3.366, 7.532], [7.79, 9.585, 11.274], [5.003, 8.974, 10.439], [1.32, 3.088, 14.334], [3.536, 5.631, 10.355], [8.346, 4.826, 5.061], [3.325, 9.813, 16.001], [3.394, 5.676, 22.141], [10.393, 0.425, 22.138], [8.451, 9.535, 19.814], [6.892, 8.203, 21.951], [9.75, 4.644, 19.242], [1.586, 8.179, 16.698], [3.3, 7.635, 19.784], [6.018, 9.537, 19.221], [1.593, 1.655, 20.302], [2.837, 2.074, 12.44], [10.394, 4.202, 23.527], [1.738, 9.084, 19.721], [8.642, 2.908, 23.898], [9.877, 2.049, 17.992], [1.643, 1.538, 22.42], [3.104, 6.125, 18.337], [5.142, 8.16, 23.906], [3.394, 4.2, 23.523], [3.325, 1.069, 18.18], [5.145, 1.537, 22.421], [1.392, 6.59, 11.522], [3.818, 8.733, 18.304], [4.707, 3.682, 18.102], [3.392, 2.949, 21.937], [8.765, 5.639, 17.523], [5.263, 1.767, 20.27], [1.647, 5.348, 23.957], [3.393, 0.422, 22.135], [8.643, 6.794, 22.438], [1.642, 2.908, 23.891], [4.729, 1.722, 15.358], [1.128, 5.559, 18.577], [8.644, 10.604, 23.954], [10.394, 5.678, 22.145], [6.989, 7.923, 19.813], [10.392, 9.457, 23.533], [2.229, 9.89, 17.886], [1.459, 6.689, 20.286], [5.143, 2.907, 23.893], [10.386, 2.953, 21.94], [6.052, 2.94, 16.686], [5.144, 5.347, 23.956], [10.206, 8.484, 19.83], [10.384, 8.204, 21.952], [8.641, 8.161, 23.913], [0.89, 8.062, 14.121], [6.892, 2.951, 21.938], [2.669, 5.906, 15.486], [8.643, 1.541, 22.423], [6.981, 0.697, 19.63], [5.146, 6.789, 22.434], [6.895, 4.2, 23.526], [8.842, 6.597, 15.7], [1.793, 3.77, 19.072], [7.155, 6.707, 18.213], [2.872, 8.005, 15.198], [3.393, 9.456, 23.53], [6.895, 5.676, 22.143], [1.644, 10.603, 23.952], [10.419, 2.796, 19.761], [5.142, 10.603, 23.952], [1.641, 8.161, 23.905], [8.645, 5.349, 23.958], [4.22, 5.684, 16.63], [3.385, 2.448, 19.48], [6.894, 9.455, 23.532], [8.601, 1.846, 20.305], [1.644, 6.79, 22.435], [6.894, 0.423, 22.138], [3.391, 8.201, 21.949], [8.72, 7.017, 20.41], [6.67, 1.338, 17.812], [2.573, 1.101, 14.904], [0.371, 5.403, 14.685], [2.366, 4.609, 12.533], [5.204, 6.899, 20.32], [7.061, 2.204, 14.774], [5.556, 9.689, 16.816], [7.209, 5.468, 14.126], [5.102, 8.736, 12.592], [7.56, 4.053, 17.359], [9.974, 8.5, 16.155], [9.399, 1.973, 14.238], [10.081, 7.231, 18.208], [4.745, 7.436, 15.836], [6.683, 4.292, 19.847], [0.219, 5.063, 16.834], [5.445, 4.565, 15.575], [10.484, 9.885, 18.15]]}, "notes_on_the_results": {"known_limit": "Where our DFT code holds a lanthanide's 4f shell in the core, it uses pslibrary's PAW files with an added f projector. That projector was set by agreement with VASP, so a repeat in VASP isn't wholly independent. "}, "run_times": ["melt and quench of 2 cells with the learned potential PET-MAD, 64 runs (162 atoms): 2,085 to 5,682 s each on 4 vCPUs (AMD EPYC, Intel Xeon).", "r²SCAN relaxation in our DFT code, 128 runs (162 atoms): 158 to 825 s each on 16 vCPUs (AMD EPYC, Intel Xeon).", "HSE06 single point in our DFT code, 4 runs (162 atoms): 717 to 1,024 s each on 16 vCPUs (Intel Xeon)."]}